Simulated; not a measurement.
{"material": "Ir(001) on YF₃(111) (β-YF₃ structure)", "family": "metal films on oxides and halides", "design": {"metal": "Ir(001)", "substrate": "YF3(111)"}, "interface": "Ir(001) on YF₃(111) (β-YF₃ structure)", "metal_structure": "fcc", "model": "A clean film on a clean face, at 0 K. It is strained to a common cell with at least six of its atoms to a layer, and never to a smaller one or a multiple of that, even where the two lattices match, so it usually meets the face at many different sites. The work of adhesion is the work to part them, or twice the metal's surface energy if that is less. The contact angle follows from it by the Young–Dupré equation.", "method": "r²SCAN+rVV10 with PAW at 450 eV, in the DFT code. The learned potential PET-MAD searched for the face's reconstruction and the film's placing, and DFT relaxed the lowest that it found, with the ceramic's lower half held and the film's outer layers rigid. There is no dipole correction. Each material's crystal and surface energy, and an insulator's band edges, were calculated once beforehand, and aren't among this design's timed runs.", "check_against_measurements": {"summary": "The work of adhesion was compared with published wetting, mostly read at second hand (Harding 1970, Ogino 1973, Li 1992, Gladkikh 2015, and others). Nearly all is of liquid drops, whose works were divided by 0.78, the median ratio of the liquids' measured tensions to the calculated surface energies. On 46 pairs, changes were 0.73 J/m² off, against 0.84 for predicting none, but changes of substrate alone were no better than predicting none, and Fe, Co and Ni on silica came out about 1 J/m² too low. So the least change is supported only for a change of metal. A single contact angle, fitted to all pairs, does better, at 0.60. Pairs that reacted in the laboratory were left out, though some are allowed here, such as Ti on MgO. The angle was not scored, and the height and the barrier are unchecked. Three pairs that were found later, on Y₂O₃ and BaTiO₃, were missed by 0.4 to 0.6 J/m², and leave those figures nearly as they are. Only 16 of the listed crystals were compared, so the rest are unchecked, as are films of Sb, Bi and compounds.", "properties": {"work of adhesion": {"bar": "missed, with an error in a change of 0.73 J/m² where at most 0.45 was allowed, and 73% of signs right where 80% were needed", "least_change_taken_as_resolved": "0.8 J/m²"}}, "failed": {"a work of adhesion's change between two substrates": "an error in a change of 0.68 J/m², against a bar of 0.45 and 0.60 for predicting no change"}}, "known_limit": "The work to part is the strained film's, while the metal's surface energy is the unstrained one. The contact angle, the cap on the work of adhesion and any interface energy therefore mix the two, and may be biased where the strain changes the film's area by over 5%, as it does in this cell. The size of that bias wasn't calculated.", "work_of_adhesion_J_per_m2": 0.67, "work_to_part_J_per_m2": 0.67, "work_to_part_before_sides_relax_J_per_m2": 0.88, "work_to_part_by_PET_MAD_J_per_m2": 0.22, "given_back_as_sides_relax_J_per_m2": {"film": 0.03, "ceramic": 0.18}, "contact_angle_degrees": 144, "metal_surface_energy_J_per_m2": 3.55, "ceramic_surface_energy_mean_of_both_faces_J_per_m2": 0.97, "first_layer_above_highest_ceramic_atom_angstrom": 2.14, "first_layer_to_nearest_ceramic_atom": {"Ir–F": {"least_angstrom": 2.14, "mean_angstrom": 2.86, "film_atoms": 9, "film_atoms_near_the_least": 3, "near_means_within_angstrom": 0.35}, "Ir–Y": {"least_angstrom": 3.26, "mean_angstrom": 3.71, "film_atoms": 9, "film_atoms_near_the_least": 4, "near_means_within_angstrom": 0.35}}, "in_the_top_angstrom_of_a_cell_of_the_bare_face": "4 F", "area_angstrom2": 59.5, "film_principal_strains": [-0.0442, -0.0587], "angle_as_laid_between_film_shortest_in_plane_bond_and_face_shortest_repeat_degrees": 0.0, "k_mesh": [4, 3, 1], "electron_barrier_with_HSE06_edges_eV": 4.85, "ceramic_HSE06_gap_on_its_mesh_eV": 10.32, "barrier_range_over_the_middle_atoms_eV": 0.9, "barrier_definition": "The bulk's HSE06 conduction edge, lined up on the electrostatic potential at the slab's middle atoms, less the slab's r²SCAN+rVV10 Fermi level. The range is the span of those atoms' line-ups. That span is between single sites of a thin, relaxed slab, and isn't the mean's error. In 173 test designs the innermost atoms alone moved the mean by at most about 0.25 eV.", "bulk_HSE06_and_r2SCAN_edges_seconds_on_16_CPUs": 31, "crystals": ["YF₃ is indexed in Pnma, with a = 6.364 Å, b = 6.838 Å, c = 4.347 Å, as DFT relaxed it. It started from the Crystallography Open Database's entry 4124705, which PET-MAD relaxed first."], "structure_relaxed_by_PET_MAD": {"cell_angstrom": [[7.707, 0.0, 0.0], [2.452, 7.723, 0.0], [0.0, 0.0, 28.348]], "elements": ["F", "F", "F", "F", "Y", "F", "F", "Y", "Y", "F", "F", "Y", "F", "F", "F", "F", "F", "F", "F", "F", "Y", "F", "F", "Y", "Y", "F", "F", "Y", "F", "F", "F", "F", "F", "F", "F", "F", "Y", "F", "F", "Y", "Y", "F", "F", "Y", "F", "F", "F", "F", "Ir", "Ir", "Ir", "Ir", "Ir", "Ir", "Ir", "Ir", "Ir", "Ir", "Ir", "Ir", "Ir", "Ir", "Ir", "Ir", "Ir", "Ir", "Ir", "Ir", "Ir", "Ir", "Ir", "Ir", "Ir", "Ir", "Ir", "Ir", "Ir", "Ir", "Ir", "Ir", "Ir", "Ir", "Ir", "Ir"], "positions_angstrom": [[6.72, 6.795, 5.5], [1.054, 1.328, 5.818], [6.737, 3.662, 6.091], [4.523, 5.338, 6.112], [4.762, 7.451, 6.529], [2.615, 3.462, 6.693], [4.141, 1.261, 6.56], [8.161, 7.324, 7.004], [4.776, 3.373, 7.166], [6.476, 1.601, 7.388], [2.681, 6.955, 7.369], [8.327, 2.959, 7.475], [8.568, 5.274, 7.773], [6.22, 6.739, 8.098], [2.011, 1.221, 8.188], [6.459, 3.982, 8.595], [4.11, 4.926, 8.676], [8.524, 7.484, 9.17], [4.42, 2.166, 9.217], [1.962, 3.548, 9.325], [2.243, 5.787, 9.659], [7.787, 1.859, 9.786], [4.093, 7.111, 9.885], [5.788, 5.578, 10.058], [2.255, 1.563, 10.394], [6.424, 7.755, 10.62], [7.995, 5.284, 10.683], [5.82, 1.396, 10.785], [6.132, 3.596, 11.156], [3.669, 4.976, 11.284], [9.65, 7.367, 11.356], [3.959, 2.291, 11.748], [1.597, 3.159, 11.941], [6.082, 5.889, 12.322], [1.829, 0.39, 12.376], [7.163, 1.87, 12.735], [7.46, 4.144, 12.962], [5.342, 0.157, 13.135], [9.306, 5.489, 13.138], [3.338, 3.838, 13.306], [9.957, 7.543, 13.547], [3.918, 6.003, 13.967], [5.469, 3.718, 13.799], [5.777, 7.449, 13.966], [3.555, 1.874, 14.223], [1.341, 3.461, 14.52], [7.04, 5.704, 14.65], [1.369, 0.69, 14.803], [6.683, 3.222, 17.001], [9.267, 3.288, 16.938], [9.272, 5.866, 16.986], [9.163, 8.398, 16.962], [11.858, 3.249, 16.99], [11.786, 5.793, 17.0], [11.777, 8.387, 16.962], [6.658, 5.818, 16.933], [14.361, 8.409, 16.99], [5.435, 1.972, 18.967], [8.006, 1.971, 18.91], [7.97, 4.539, 18.911], [7.927, 7.112, 18.932], [10.56, 1.966, 18.903], [10.529, 4.534, 18.937], [10.5, 7.124, 18.942], [13.114, 4.55, 18.932], [13.07, 7.12, 18.907], [6.703, 3.257, 20.931], [9.272, 3.257, 20.931], [9.232, 5.832, 20.931], [9.193, 8.406, 20.931], [11.841, 3.257, 20.931], [11.802, 5.832, 20.931], [11.762, 8.406, 20.931], [6.664, 5.832, 20.931], [14.332, 8.406, 20.931], [5.438, 1.97, 22.848], [8.007, 1.97, 22.848], [7.968, 4.544, 22.848], [7.928, 7.119, 22.848], [10.576, 1.97, 22.848], [10.537, 4.544, 22.848], [10.498, 7.119, 22.848], [13.106, 4.544, 22.848], [13.067, 7.119, 22.848]]}, "structure_relaxed_by_DFT": {"cell_angstrom": [[7.707, 0.0, 0.0], [2.452, 7.723, 0.0], [0.0, 0.0, 28.348]], "elements": ["F", "F", "F", "F", "Y", "F", "F", "Y", "Y", "F", "F", "Y", "F", "F", "F", "F", "F", "F", "F", "F", "Y", "F", "F", "Y", "Y", "F", "F", "Y", "F", "F", "F", "F", "F", "F", "F", "F", "Y", "F", "F", "Y", "Y", "F", "F", "Y", "F", "F", "F", "F", "Ir", "Ir", "Ir", "Ir", "Ir", "Ir", "Ir", "Ir", "Ir", "Ir", "Ir", "Ir", "Ir", "Ir", "Ir", "Ir", "Ir", "Ir", "Ir", "Ir", "Ir", "Ir", "Ir", "Ir", "Ir", "Ir", "Ir", "Ir", "Ir", "Ir", "Ir", "Ir", "Ir", "Ir", "Ir", "Ir"], "positions_angstrom": [[6.72, 6.795, 5.5], [1.054, 1.328, 5.818], [6.737, 3.662, 6.091], [4.523, 5.338, 6.112], [4.762, 7.451, 6.529], [2.615, 3.462, 6.693], [4.141, 1.261, 6.56], [8.161, 7.324, 7.004], [4.776, 3.373, 7.166], [6.476, 1.601, 7.388], [2.681, 6.955, 7.369], [8.327, 2.959, 7.475], [8.568, 5.274, 7.773], [6.22, 6.739, 8.098], [2.011, 1.221, 8.188], [6.459, 3.982, 8.595], [4.11, 4.926, 8.676], [8.524, 7.484, 9.17], [4.42, 2.166, 9.217], [1.962, 3.548, 9.325], [2.243, 5.787, 9.659], [7.787, 1.859, 9.786], [4.093, 7.111, 9.885], [5.788, 5.578, 10.058], [2.265, 1.57, 10.392], [6.42, 7.756, 10.597], [7.998, 5.291, 10.667], [5.824, 1.378, 10.812], [6.143, 3.59, 11.134], [3.663, 4.968, 11.263], [9.674, 7.358, 11.351], [3.96, 2.306, 11.724], [1.601, 3.177, 11.932], [6.084, 5.887, 12.279], [1.841, 0.427, 12.333], [7.182, 1.876, 12.718], [7.467, 4.148, 12.942], [5.344, 0.186, 13.008], [9.308, 5.496, 13.139], [3.342, 3.859, 13.299], [9.955, 7.559, 13.563], [3.942, 6.039, 13.889], [5.475, 3.73, 13.736], [5.796, 7.472, 13.889], [3.587, 1.883, 14.164], [1.346, 3.44, 14.512], [7.045, 5.734, 14.585], [1.422, 0.725, 14.74], [6.661, 3.218, 16.912], [9.245, 3.291, 16.827], [9.235, 5.857, 16.906], [9.149, 8.392, 16.866], [11.824, 3.242, 16.904], [11.775, 5.789, 16.906], [11.742, 8.382, 16.873], [6.636, 5.806, 16.847], [14.324, 8.391, 16.909], [5.416, 1.958, 18.859], [7.984, 1.959, 18.822], [7.949, 4.524, 18.827], [7.908, 7.099, 18.848], [10.542, 1.954, 18.822], [10.509, 4.523, 18.833], [10.478, 7.11, 18.846], [13.091, 4.541, 18.839], [13.05, 7.111, 18.815], [6.682, 3.244, 20.865], [9.251, 3.244, 20.865], [9.212, 5.819, 20.865], [9.173, 8.393, 20.865], [11.82, 3.244, 20.865], [11.781, 5.819, 20.865], [11.742, 8.393, 20.865], [6.643, 5.819, 20.865], [14.311, 8.393, 20.865], [5.417, 1.957, 22.783], [7.986, 1.957, 22.783], [7.947, 4.531, 22.783], [7.908, 7.106, 22.783], [10.555, 1.957, 22.783], [10.516, 4.531, 22.783], [10.477, 7.106, 22.783], [13.085, 4.531, 22.783], [13.046, 7.106, 22.783]]}, "run_times": ["search of a film's placings with PET-MAD (84 atoms): 92 s on 16 vCPUs (AMD EPYC).", "r²SCAN+rVV10 relaxation of a slab, 5 runs (36 to 84 atoms): 29 to 210 s each on 16 vCPUs (AMD EPYC, Intel Xeon).", "r²SCAN+rVV10 levels of a slab (84 atoms): 66 s on 16 vCPUs (AMD EPYC)."]}